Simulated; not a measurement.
{"formula": "VO2F", "space_group": "P1", "property": "relaxed structure and formation energy", "method": {"name": "r²SCAN", "program": "dft", "known_error": "On oxides and halides in our tests, it missed measured formation enthalpies by 0.07 eV per atom and volumes by 1% on average. Its competing phases and elements may have used any of our builds. Put on one zero, their energies agreed within 0.13 meV per atom in nine of ten, but about one magnetic run in fifty ended in another state."}, "notes": ["DFT took every step of the relaxation. No distortion of lower symmetry was looked for, except any that an order of spins or orbitals brings, so the crystal may be unstable against one.", "The hull is built from a list of measured and predicted phases of these elements, in the same method. Most of those were relaxed by a learned potential and then loosely by DFT, which in a few left the potential's cell as it was.", "In our tests the cohesive energies of 22 transition metals missed by 0.4 eV per atom on average, and a compound carries its elements' errors in proportion.", "A label such as V1 counts that element's sites, in the structure's order.", "The formation energy is relative to bcc V, O₂ molecules and F₂ molecules.", "The gap in r²SCAN is typically 20 to 30% too narrow, by our tests."], "values": {"formation_energy_eV_per_atom": -2.607, "energy_above_hull_meV_per_atom": 36, "cohesive_energy_eV_per_atom": 5.41, "band_gap_eV": 1.89, "gap_is_direct": false, "least_direct_gap_eV": 1.92, "density_g_per_cm3": 3.46, "volume_Å3_per_atom": 12.22, "magnetic_order": "none", "dimensions_of_bonding": 3, "is_polar": true, "nearest_neighbours_Å": {"V–O": 1.6, "V–F": 1.84}, "neighbours": {"V1, V3 and V5": "4 O (2 at 1.60 to 1.67 and 2 at 2.06 to 2.21 Å, the nearest two 104° apart) and 2 F at 1.91 to 1.93 Å [VO₄F₂ octahedron, uneven bonds, angles 76 to 104°]", "V2": "4 O (2 at 1.60 to 1.70, 1 at 1.99 and 1 at 2.29 Å) and 2 F at 1.84 and 1.96 Å [VO₄F₂ octahedron, uneven bonds, angles 76 to 103°]", "V4": "4 O (3 at 1.60 to 1.86 and 1 at 2.27 Å) and 2 F at 1.85 and 2.14 Å [VO₄F₂ octahedron, uneven bonds, angles 76 to 104°]", "V6": "4 O (2 at 1.62 to 1.63, 1 at 1.87 and 1 at 2.21 Å, the nearest two 105° apart) and 2 F at 1.97 and 2.16 Å [VO₄F₂ octahedron, uneven bonds, angles 74 to 105°]", "O1, O2, O3, O5, O7, O8, O9, O11 and O12": "2 V (1 at 1.60 to 1.64 and 1 at 2.06 to 2.29 Å) (142 to 165° apart)", "O4": "2 V at 1.67 and 1.99 Å (139° apart)", "O6": "2 V at 1.69 and 1.87 Å (144° apart)", "O10": "2 V at 1.70 and 1.86 Å (173° apart)", "F1, F3, F4 and F5": "2 V at 1.91 to 1.97 Å (142 to 148° apart)", "F2 and F6": "2 V (1 at 1.84 to 1.85 and 1 at 2.14 to 2.16 Å) (138 to 157° apart)"}, "shortest_distances_of_other_pairs_Å": {"V–V": 3.38}, "lowest_mixture_of_other_formulas": [{"formula": "V2O3F4", "space_group": "C2/c", "share_of_atoms": 0.562, "formation_energy_eV_per_atom": -2.771, "structure_is_from": "our own calculations"}, {"formula": "V2O5", "space_group": "P4/n", "share_of_atoms": 0.438, "formation_energy_eV_per_atom": -2.478, "structure_is_from": "our own calculations"}], "energy_above_that_mixture_meV_per_atom": 36}, "structure": {"cell": {"a": 5.029, "b": 5.269, "c": 12.708, "alpha": 92.5, "beta": 88.25, "gamma": 119.33}, "sites": [["V", "1a", 0, 0, 0], ["V", "1a", 0.0458, 0.0121, 0.4985], ["V", "1a", 0.3524, 0.6684, 0.1659], ["V", "1a", 0.4066, 0.7288, 0.6725], ["V", "1a", 0.6704, 0.3415, 0.3348], ["V", "1a", 0.6945, 0.3294, 0.834], ["O", "1a", 0.0771, 0.5718, 0.2539], ["O", "1a", 0.1576, 0.9059, 0.088], ["O", "1a", 0.2176, 0.8434, 0.5336], ["O", "1a", 0.3037, 0.1867, 0.3712], ["O", "1a", 0.4319, 0.2441, 0.924], ["O", "1a", 0.4629, 0.0436, 0.7319], ["O", "1a", 0.5263, 0.5895, 0.7561], ["O", "1a", 0.5437, 0.5158, 0.2025], ["O", "1a", 0.6397, 0.8465, 0.0363], ["O", "1a", 0.7486, 0.8978, 0.5847], ["O", "1a", 0.8211, 0.2458, 0.4228], ["O", "1a", 0.9029, 0.1921, 0.8717], ["F", "1a", 0.1054, 0.3781, 0.0631], ["F", "1a", 0.2878, 0.3705, 0.5626], ["F", "1a", 0.6168, 0.0483, 0.2291], ["F", "1a", 0.7801, 0.7201, 0.3939], ["F", "1a", 0.9668, 0.7223, 0.8925], ["F", "1a", 0.9911, 0.5138, 0.6994]], "relaxed_in": "r²SCAN", "before_relaxation": {"source": "a calculated one from the Materials Project", "space_group": "P1", "cell": {"a": 5.16, "b": 5.313, "c": 13.018, "alpha": 90.34, "beta": 91.28, "gamma": 118.11}, "sites": [["V", "1a", 0, 0, 0], ["V", "1a", 0.0039, 0.0223, 0.5014], ["V", "1a", 0.3282, 0.6729, 0.1726], ["V", "1a", 0.3941, 0.7357, 0.6733], ["V", "1a", 0.6306, 0.347, 0.3363], ["V", "1a", 0.6953, 0.3368, 0.837], ["O", "1a", 0.0731, 0.5685, 0.2588], ["O", "1a", 0.1805, 0.8883, 0.0844], ["O", "1a", 0.1887, 0.86, 0.5436], ["O", "1a", 0.2852, 0.1968, 0.378], ["O", "1a", 0.4443, 0.2479, 0.9246], ["O", "1a", 0.4745, 0.0513, 0.7364], ["O", "1a", 0.5277, 0.5835, 0.7537], ["O", "1a", 0.5512, 0.5341, 0.2125], ["O", "1a", 0.6602, 0.8425, 0.0384], ["O", "1a", 0.7124, 0.898, 0.5835], ["O", "1a", 0.8094, 0.2498, 0.4225], ["O", "1a", 0.916, 0.2007, 0.8798], ["F", "1a", 0.1146, 0.3636, 0.0723], ["F", "1a", 0.2413, 0.3747, 0.567], ["F", "1a", 0.5814, 0.0498, 0.2361], ["F", "1a", 0.7653, 0.7292, 0.3959], ["F", "1a", 0.9626, 0.7245, 0.8942], ["F", "1a", 0.9964, 0.5329, 0.7066]]}}, "notes_on_the_results": {"notes": ["Through its 4 O and 2 F, each V shares corners with 6 V (V–O/F–V 138 to 173°).", "The strongest bonds, judged by their lengths, form a three-dimensional network, which would be layers without the V–O bonds of 2.14 Å or more.", "Started from a learned potential's guess instead, DFT ends with 19 of the 24 atoms over 0.15 Å from the places that are given, by up to 0.76 Å for F, in a cell that is strained by up to 6%. That is 8 meV higher for all 24 atoms together, though on another k-mesh.", "Another structure of this formula, one from the Materials Project in space group Cc, lies 32 meV per atom below the crystal. That structure has a formation energy of −2.639 eV per atom and 12.1 Å³ per atom, and is listed with 8 atoms in its primitive cell. On its own mesh of k-points, that structure's gap is 1.8 eV in r²SCAN.", "The V₂O₅ in the mixture lies 12 meV per atom below a measured form, which is in space group Pmmn (COD 2020756).", "No moments survive from a start with parallel spins.", "The band gap is indirect, from the zone-boundary point k = (0, 0, 0.5) to a point near k = (0.46, −0.33, 0.13). The least direct gap lies at Γ. Here k is in the reciprocal axes of the conventional cell."]}, "run_times": {"relaxation_and_ground_state": ["The learned potential PET-OMat, first guess at the structure, which DFT may not use (24 atoms): 24 s on 4 vCPUs (AMD EPYC).", "r²SCAN single point, 4 runs (24 atoms): from 24 s (32 k-points, spin-polarised) to 25 s (140 k-points) on 16 vCPUs (Intel Xeon), summing to 98 s.", "r²SCAN relaxation, 4 runs (24 atoms): from 8 s (24 k-points, 9 steps) to 48 s (32 k-points, 18 steps) on 16 vCPUs, summing to 85 s.", "r²SCAN single point with band energies, 2 runs (24 atoms, 40 k-points): 10 s (bands at 74 k-points) and 30 s (bands at 131 k-points) on 16 vCPUs.", "Together these used 61 vCPU-minutes."]}}